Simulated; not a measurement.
{"material": "amorphous SiO₂/largely crystalline HfO₂ with an oxide layer of 50% Al and 50% Ba", "family": "dipole layers between amorphous silica and largely crystalline hafnia", "design": {"dopant": "Ba", "codopant": "Al", "share": 50}, "added_cations_1e14_per_cm2": {"Al": 3.63, "Ba": 3.63}, "method": "Learned potentials made this structure. NEP89 quenched the two films, and PET-MAD relaxed them, and then, with every mass set to 25 u, melted the middle of the stack at 5000 K, held it at 3200 K for 4.5 ps, cooled it to 1400 K in 9 ps and then to 100 K, and relaxed it. r²SCAN at 500 eV (PAW, Γ point, dipole correction) then relaxed it for up to 12 steps, towards 0.12 eV/Å. Atoms tagged 0 stayed where the potentials put them, and those tagged 2 moved as one body. The undoped stacks' and crystalline oxides' values were calculated beforehand in the DFT code, with the same PAW files. A threshold shift is the vacuum step of a blank, which is the same stack with a layer of HfO₂, less this stack's.", "check_against_measurements": "This method missed its check: for six elements, differences between mean shifts were 0.32 V off, where 0.25 was allowed and predicting no change gives 0.44. That supports a large change's direction, and not its size. The other quantities are unchecked. Measured with Al alone, in other stacks: +40 mV for each 10¹⁴/cm² (Suarez-Segovia et al., IEEE Electron Device Letters), and +0.12 V for 0.56 nm of its oxide (Zheng et al., IEEE Transactions on Electron Devices, 2022). No measured shift was compared for Ba.", "limits": "There is no silicon channel, gate metal or fixed charge, and the layer was put at the interface by hand. The potentials have no explicit long-range electrostatics. PET-MAD's energies favour large dipoles more than r²SCAN's do, so it probably exaggerates differences between layers. The slab's free faces can set its gap. The melt's height is fixed by an assumed volume for each oxide, which the added thickness mostly repeats.", "note": "This is one small glass. Its step scatters from glass to glass by 0.6 to 1.2 V, depending on the layer, so only the mean of many is a prediction. A state's shares are as the DFT code divides it among the atoms, and another division would give other shares.", "zero_of_the_shifts": "The blank only adds HfO₂ to HfO₂, which should shift nothing, yet its vacuum step lies 0.26 ± 0.05 V from that of the stack with no layer, for an unknown cause. So the zero of these shifts is unsure by about that much, and those from the blank were mostly more negative than the measured ones.", "threshold_shift_of_all_cells_V": {"mean": -0.695, "standard_error": 0.081, "cells": 128, "mean_from_the_stack_with_no_layer": -0.43}, "r2SCAN": {"vacuum_step_hafnia_less_silica_eV": -0.591, "slab_gap_eV": 4.251, "highest_filled_state_shares": {"O": 0.92, "Si": 0.05, "Hf": 0.0, "Ba": 0.03, "Al": 0.0}, "lowest_empty_state_shares": {"O": 0.63, "Si": 0.1, "Hf": 0.04, "Ba": 0.2, "Al": 0.04}, "threshold_shift_V": -0.416, "largest_force_left_eV_per_angstrom": 0.375, "dopants": {"Al": {"effective_coordination_number": 3.94, "oxygen_bond_angstrom": 1.767, "share_of_its_oxygens_on_Si": 0.36, "share_of_its_oxygens_on_Hf": 0.5}, "Ba": {"effective_coordination_number": 4.4, "oxygen_bond_angstrom": 2.685, "share_of_its_oxygens_on_Si": 0.33, "share_of_its_oxygens_on_Hf": 0.6}}, "Si_O_Si_bridges": 45, "oxygens_on_one_Si": 6, "O_O_bonds": 0}, "structure_from_the_learned_potentials": {"cell_angstrom": [10.5, 10.5, 29.0], "elements": "O Si O Si O O O O O O Si O Si O O O O Si O Si O O O Si O O Si O O O O Si Si Si O O Si O Si O O O O O O O Si Si Si O Si O Si Si O Si O O O O Si O Si Si O O O O O O Si O O Hf O O Hf Hf Hf Hf O Hf O O Hf O Hf Hf Hf Hf O Hf O O O Hf O O Hf Hf O O O O O O O O O O O Hf Hf O O O O O Hf O Hf Hf O Hf Hf O O O Hf O O O O O O O Hf O O O O O O O Ba O O O Al O O Al Ba Ba O O O O Ba Al O Al", "tags": "011100111010010010100100011001100000111000110001110100000111101111111011211212222112122221111221122112222122121211212221211211122221121111121211111111111111111111", "positions_angstrom": [[3.092, 1.121, 7.578], [8.932, 7.724, 11.375], [5.544, 5.84, 9.46], [5.709, 9.136, 10.616], [2.183, 6.984, 5.786], [3.866, 6.94, 7.827], [1.966, 2.207, 9.548], [9.931, 7.934, 10.097], [2.972, 0.638, 11.443], [9.058, 6.115, 8.496], [2.841, 9.734, 10.541], [5.565, 9.463, 7.419], [1.804, 0.98, 8.543], [0.294, 5.557, 10.389], [3.583, 2.873, 5.764], [0.832, 9.074, 6.425], [8.391, 0.968, 10.093], [8.568, 6.41, 6.985], [1.808, 10.081, 9.369], [7.041, 9.083, 7.981], [3.903, 4.361, 8.061], [9.705, 6.818, 12.542], [1.005, 6.893, 8.098], [4.42, 4.039, 6.546], [9.868, 6.897, 6.096], [7.771, 6.636, 10.96], [6.282, 0.81, 12.795], [9.535, 0.22, 5.417], [8.294, 2.97, 8.046], [1.707, 3.013, 11.845], [5.576, 7.706, 11.381], [8.001, 0.454, 5.95], [0.483, 0.132, 6.152], [3.167, 1.306, 5.973], [6.786, 10.088, 5.212], [8.024, 4.979, 6.363], [2.866, 6.901, 11.832], [5.852, 4.948, 11.845], [5.706, 3.372, 11.366], [7.524, 7.674, 7.227], [7.779, 2.079, 5.771], [0.487, 0.898, 7.598], [6.921, 8.929, 9.562], [10.149, 4.175, 12.618], [7.997, 10.326, 7.479], [5.934, 3.531, 6.753], [3.774, 6.914, 6.183], [8.324, 2.511, 9.642], [2.79, 2.228, 10.945], [2.305, 8.466, 11.416], [7.532, 3.424, 6.695], [3.727, 7.186, 13.132], [3.947, 5.738, 8.934], [5.308, 9.598, 5.822], [4.627, 8.132, 5.471], [0.841, 7.464, 6.574], [4.285, 0.281, 5.405], [6.919, 3.113, 10.323], [4.274, 9.384, 9.917], [8.667, 9.171, 11.975], [0.062, 2.832, 11.7], [4.343, 5.45, 5.719], [10.379, 6.62, 9.245], [6.193, 6.264, 10.89], [9.69, 3.126, 10.34], [1.645, 6.033, 12.495], [4.199, 3.023, 10.794], [3.18, 6.136, 10.355], [7.854, 1.045, 13.017], [1.712, 0.873, 5.34], [0.182, 5.604, 12.017], [5.764, 2.392, 12.683], [3.645, 3.159, 21.782], [6.508, 8.386, 18.37], [10.473, 6.463, 17.843], [8.846, 8.406, 23.736], [1.095, 8.378, 18.023], [10.142, 3.154, 23.364], [2.231, 8.407, 22.263], [4.894, 3.155, 23.366], [6.366, 10.155, 21.974], [6.47, 1.387, 18.33], [2.6, 4.618, 16.508], [8.895, 6.654, 21.778], [9.098, 10.13, 19.662], [8.845, 1.408, 23.736], [10.142, 6.654, 23.364], [10.144, 10.154, 23.365], [7.479, 1.405, 22.26], [1.343, 4.937, 18.286], [2.515, 4.972, 20.038], [3.995, 3.223, 19.756], [6.708, 8.573, 16.236], [8.894, 10.154, 21.779], [3.596, 8.408, 23.74], [6.493, 4.975, 18.141], [7.628, 10.164, 18.293], [3.596, 4.911, 23.74], [2.23, 4.908, 22.264], [3.869, 6.722, 19.628], [5.235, 6.715, 18.023], [0.786, 4.905, 23.786], [3.596, 1.408, 23.739], [8.846, 4.906, 23.737], [1.117, 6.657, 21.975], [10.321, 4.876, 19.82], [8.896, 3.155, 21.778], [6.039, 8.404, 23.784], [10.45, 10.303, 18.084], [6.368, 3.154, 21.975], [10.221, 1.445, 20.03], [4.894, 10.154, 23.365], [1.08, 1.4, 18.616], [7.755, 8.372, 20.113], [6.038, 1.404, 23.787], [2.52, 8.456, 20.122], [1.117, 3.155, 21.977], [1.117, 10.157, 21.976], [7.48, 4.905, 22.261], [7.729, 1.462, 20.082], [2.229, 1.406, 22.265], [9.18, 6.582, 19.626], [10.239, 8.341, 19.619], [7.479, 8.405, 22.261], [3.804, 10.101, 19.748], [5.058, 4.914, 19.751], [2.51, 2.988, 18.407], [3.645, 10.156, 21.781], [4.893, 6.654, 23.364], [6.366, 6.654, 21.974], [3.646, 6.658, 21.78], [4.105, 9.386, 15.692], [5.01, 1.468, 19.804], [0.788, 8.405, 23.788], [7.66, 3.119, 18.049], [2.438, 1.245, 20.178], [9.086, 3.196, 19.605], [0.034, 3.093, 18.017], [7.768, 4.892, 20.008], [0.788, 1.404, 23.788], [2.468, 10.138, 18.083], [6.038, 4.904, 23.786], [5.055, 8.452, 19.848], [5.003, 3.222, 17.749], [4.316, 6.509, 15.549], [6.42, 1.046, 16.277], [6.006, 10.49, 11.423], [2.495, 6.802, 18.13], [3.416, 3.124, 16.864], [5.606, 10.46, 13.932], [10.304, 1.316, 12.176], [8.847, 0.409, 11.699], [2.148, 9.465, 14.077], [7.638, 2.951, 15.192], [5.027, 10.239, 17.998], [7.801, 6.723, 18.117], [3.125, 1.552, 16.192], [6.654, 5.065, 16.152], [8.91, 7.266, 15.748], [5.867, 9.974, 15.583], [0.834, 8.47, 16.079], [3.663, 0.058, 16.865]]}, "structure_after_r2SCAN": {"cell_angstrom": [10.5, 10.5, 29.0], "elements": "O Si O Si O O O O O O Si O Si O O O O Si O Si O O O Si O O Si O O O O Si Si Si O O Si O Si O O O O O O O Si Si Si O Si O Si Si O Si O O O O Si O Si Si O O O O O O Si O O Hf O O Hf Hf Hf Hf O Hf O O Hf O Hf Hf Hf Hf O Hf O O O Hf O O Hf Hf O O O O O O O O O O O Hf Hf O O O O O Hf O Hf Hf O Hf Hf O O O Hf O O O O O O O Hf O O O O O O O Ba O O O Al O O Al Ba Ba O O O O Ba Al O Al", "tags": "011100111010010010100100011001100000111000110001110100000111101111111011211212222112122221111221122112222122121211212221211211122221121111121211111111111111111111", "positions_angstrom": [[3.092, 1.121, 7.578], [8.914, 7.755, 11.314], [5.513, 5.894, 9.507], [5.706, 9.136, 10.612], [2.183, 6.984, 5.786], [3.866, 6.94, 7.827], [1.927, 2.225, 9.528], [9.903, 7.976, 10.037], [2.957, 0.66, 11.408], [9.058, 6.115, 8.496], [2.826, 9.717, 10.585], [5.565, 9.463, 7.419], [1.804, 0.98, 8.543], [0.272, 5.591, 10.397], [3.583, 2.873, 5.764], [0.832, 9.074, 6.425], [8.26, 1.006, 10.11], [8.568, 6.41, 6.985], [1.821, 10.085, 9.378], [7.041, 9.083, 7.981], [3.903, 4.361, 8.061], [9.726, 6.92, 12.494], [1.005, 6.893, 8.098], [4.42, 4.039, 6.546], [9.868, 6.897, 6.096], [7.792, 6.613, 10.945], [6.04, 0.776, 12.78], [9.535, 0.22, 5.417], [8.294, 2.97, 8.046], [1.562, 2.916, 11.865], [5.694, 7.759, 11.453], [8.001, 0.454, 5.95], [0.483, 0.132, 6.152], [3.167, 1.306, 5.973], [6.786, 10.088, 5.212], [8.024, 4.979, 6.363], [2.848, 6.858, 11.774], [5.885, 4.943, 11.849], [5.63, 3.401, 11.325], [7.524, 7.674, 7.227], [7.779, 2.079, 5.771], [0.487, 0.898, 7.598], [6.913, 8.918, 9.551], [10.065, 4.235, 12.598], [7.997, 10.326, 7.479], [5.934, 3.531, 6.753], [3.774, 6.914, 6.183], [8.238, 2.538, 9.639], [2.708, 2.236, 10.95], [2.278, 8.441, 11.445], [7.532, 3.424, 6.695], [3.881, 6.892, 12.934], [3.947, 5.738, 8.934], [5.308, 9.598, 5.822], [4.627, 8.132, 5.471], [0.841, 7.464, 6.574], [4.285, 0.281, 5.405], [6.799, 3.134, 10.236], [4.252, 9.32, 9.95], [8.667, 9.202, 11.949], [-0.086, 2.85, 11.748], [4.343, 5.45, 5.719], [10.374, 6.637, 9.238], [6.193, 6.286, 10.933], [9.591, 3.144, 10.358], [1.612, 6.045, 12.516], [4.084, 3.107, 10.831], [3.086, 6.11, 10.284], [7.591, 0.83, 13.194], [1.712, 0.873, 5.34], [0.142, 5.642, 12.023], [5.713, 2.406, 12.623], [2.122, 3.432, 21.507], [5.002, 8.655, 18.154], [8.974, 6.748, 17.577], [7.322, 8.679, 23.462], [-0.393, 8.654, 17.778], [8.619, 3.428, 23.09], [0.708, 8.68, 21.989], [3.371, 3.428, 23.091], [4.843, 10.428, 21.7], [4.97, 1.623, 18.094], [1.04, 4.912, 16.226], [7.372, 6.927, 21.504], [7.603, 10.396, 19.41], [7.322, 1.681, 23.462], [8.619, 6.927, 23.09], [8.62, 10.427, 23.091], [5.956, 1.678, 21.986], [-0.146, 5.236, 17.972], [1.009, 5.235, 19.747], [2.466, 3.525, 19.479], [5.211, 8.799, 16.071], [7.371, 10.427, 21.504], [2.073, 8.681, 23.465], [5.012, 5.247, 17.945], [6.14, 10.43, 18.043], [2.073, 5.185, 23.466], [0.707, 5.181, 21.99], [2.368, 6.99, 19.374], [3.749, 6.96, 17.794], [-0.736, 5.178, 23.512], [2.073, 1.681, 23.464], [7.323, 5.18, 23.462], [-0.406, 6.93, 21.701], [8.819, 5.125, 19.528], [7.373, 3.428, 21.503], [4.516, 8.677, 23.51], [8.96, 10.558, 17.837], [4.844, 3.428, 21.701], [8.717, 1.728, 19.751], [3.37, 10.427, 23.091], [-0.432, 1.672, 18.319], [6.249, 8.659, 19.864], [4.515, 1.678, 23.512], [0.977, 8.759, 19.817], [-0.406, 3.428, 21.702], [-0.406, 10.43, 21.702], [5.957, 5.178, 21.986], [6.213, 1.711, 19.828], [0.706, 1.68, 21.99], [7.695, 6.852, 19.377], [8.732, 8.606, 19.362], [5.956, 8.679, 21.987], [2.269, 10.382, 19.45], [3.559, 5.194, 19.565], [0.984, 3.261, 18.113], [2.122, 10.43, 21.506], [3.37, 6.928, 23.09], [4.843, 6.928, 21.699], [2.123, 6.931, 21.506], [2.761, 9.845, 15.214], [3.471, 1.755, 19.496], [-0.735, 8.679, 23.514], [6.134, 3.364, 17.846], [0.905, 1.504, 19.889], [7.595, 3.456, 19.349], [-1.522, 3.333, 17.681], [6.266, 5.164, 19.746], [-0.735, 1.678, 23.514], [1.002, 10.437, 17.717], [4.515, 5.177, 23.512], [3.52, 8.734, 19.592], [3.468, 3.629, 17.476], [3.062, 6.744, 15.282], [4.986, 1.35, 16.041], [6.036, 10.526, 11.34], [1.002, 7.066, 17.876], [1.897, 3.439, 16.579], [5.03, 10.497, 13.682], [10.005, 1.376, 12.273], [8.546, 0.455, 11.738], [0.507, 9.691, 13.845], [6.538, 3.207, 15.248], [3.535, 10.488, 17.708], [6.309, 7.012, 17.903], [1.696, 1.882, 15.879], [5.381, 5.34, 15.976], [7.329, 7.455, 15.535], [4.556, 10.251, 15.323], [-0.627, 8.741, 15.833], [2.236, 0.373, 16.507]]}, "run_times": ["melt and quench of 2 cells with the learned potential PET-MAD, 64 runs (162 atoms): 2,515 to 5,271 s each on 4 vCPUs (AMD EPYC, Intel Xeon).", "r²SCAN relaxation, 128 runs (162 atoms): 84 to 915 s each on 16 vCPUs (AMD EPYC, Intel Xeon).", "HSE06 single point, 4 runs (162 atoms): 379 to 1,149 s each on 16 vCPUs (AMD EPYC, Intel Xeon)."]}